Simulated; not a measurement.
{"material": "amorphous P₂Zr₂O₉ on GaAs", "family": "amorphous insulators on silicon, germanium and other cubic channels", "design": {"channel": "GaAs", "host": "Zr", "guest": "P", "share": 0.5, "nitrogen": 0}, "what": "one cell of amorphous P₂Zr₂O₉", "formula": "Zr16O72P16", "method": "Quenched from the melt with the learned potential PET-MAD, which also gave the vibrations, and relaxed with its cell in r²SCAN (our DFT code). The gap with vibrations is from one snapshot, so its difference from the gap at rest is noisy. A gap is at Γ. It passes over one filled level for every 20 anions, and up to as many empty ones that are spread over fewer than ten atoms. The optical permittivity is from r²SCAN in VASP.", "check_against_measurements": {"summary": "This method failed its check, against internal photoemission from one group on 12 channels and photoemission from seven groups on silicon. Between channels, a change in the insulator's conduction edge over the channel's valence edge was 0.68 eV off (root mean square), where 0.5 was allowed and predicting no change gives 0.70. A change of insulator was 0.69 eV off for electrons, against 0.64, and 0.87 for holes, against 0.92. Without silica, both were about twice as far off as predicting no change. Against internal photoemission, the conduction edges of insulators other than silica lay 0.5 eV too low on silicon, on average, and 0.5 eV too high on germanium. Barriers for holes were 0.7 eV too high on average, and Al₂O₃'s and HfO₂'s on silicon 0.9 to 2.3 eV too high. Nine of the alloy channels weren't compared, SiGe among them. The channel's gap, which the barrier for electrons subtracts, is unchecked, as are the density, the permittivity and the bonds.", "properties": {}}, "caveats": ["By our own rule, a cell is partly crystallised if its cations' strongest Bragg peak is over half a perfect crystal's. Glassy ones have 0.15 to 0.4 of it, and some lie between.", "The hybrid's gaps of these glasses can miss those of real films by about 2 eV either way. Silica's is 9.9 eV against a measured 8.9 (Afanas'ev and Stesmans, 2000)."], "quench_ps": 13.8, "partly_crystallised": false, "density_g_cm3": 3.435, "optical_permittivity_zz": 3.024, "gap_ev": {"r2scan": 4.806, "hse06": 5.918, "dielectric_dependent_pbe0": 7.514, "dielectric_dependent_pbe0_with_vibrations": 7.051}, "cations": {"P": {"anions_around": 4.0, "median_bond_angstrom": 1.53}, "Zr": {"anions_around": 6.062, "median_bond_angstrom": 2.1}}, "largest_force_left_ev_angstrom": 0.043, "structure_from_learned_potential": {"lattice_angstrom": [[11.479, 0.0, 0.0], [0.0, 11.479, 0.0], [0.0, 0.0, 11.479]], "sites_fractional": [["P", 0.2771, 0.8258, 0.4456], ["P", 0.1826, 0.9802, 0.6299], ["O", 0.797, 0.3325, 0.7626], ["O", 0.8483, 0.94, 0.629], ["O", 0.7937, 0.4797, 0.9696], ["O", 0.4862, 0.9591, 0.634], ["O", 0.9206, 0.2905, 0.366], ["Zr", 0.643, 0.5106, 0.3247], ["O", 0.3906, 0.5111, 0.529], ["O", 0.7967, 0.4462, 0.2708], ["P", 0.2257, 0.3202, 0.3496], ["O", 0.0939, 0.3198, 0.6766], ["O", 0.0496, 0.5957, 0.1687], ["Zr", 0.3592, 0.1286, 0.6837], ["P", 0.4806, 0.2439, 0.0705], ["P", 0.8327, 0.0334, 0.5354], ["O", 0.8445, 0.7533, 0.821], ["O", 0.0081, 0.9745, 0.9466], ["O", 0.6718, 0.6815, 0.2889], ["O", 0.484, 0.5238, 0.2602], ["O", 0.4644, 0.1633, 0.536], ["P", 0.6683, 0.5156, 0.9412], ["Zr", 0.528, 0.0038, 0.4742], ["O", 0.183, 0.5848, 0.5034], ["Zr", 0.7191, 0.4462, 0.641], ["O", 0.7021, 0.042, 0.5018], ["O", 0.0593, 0.9899, 0.6727], ["Zr", 0.637, 0.2405, 0.8094], ["O", 0.9008, 0.0097, 0.4201], ["O", 0.5899, 0.2459, 0.1564], ["O", 0.1897, 0.2486, 0.2443], ["O", 0.245, 0.2198, 0.8013], ["O", 0.275, 0.7636, 0.87], ["O", 0.7869, 0.9649, 0.8737], ["Zr", 0.0964, 0.2672, 0.0878], ["O", 0.5761, 0.8507, 0.1813], ["Zr", 0.8682, 0.0205, 0.2449], ["Zr", 0.1377, 0.595, 0.3274], ["O", 0.1399, 0.3055, 0.4491], ["O", 0.4244, 0.1239, 0.0835], ["O", 0.4197, 0.6584, 0.9959], ["O", 0.7557, 0.1736, 0.9463], ["Zr", 0.9482, 0.9, 0.7848], ["Zr", 0.9814, 0.2932, 0.537], ["O", 0.8678, 0.4177, 0.5614], ["O", 0.0258, 0.2985, 0.9356], ["O", 0.2271, 0.4509, 0.3104], ["Zr", 0.1483, 0.6336, 0.7979], ["O", 0.7724, 0.8728, 0.2756], ["O", 0.7791, 0.0029, 0.0909], ["O", 0.1573, 0.0924, 0.0564], ["O", 0.6199, 0.4825, 0.4898], ["O", 0.6853, 0.0988, 0.7296], ["P", 0.2182, 0.3309, 0.7315], ["O", 0.7458, 0.1571, 0.2749], ["P", 0.7438, 0.0444, 0.9714], ["Zr", 0.4686, 0.342, 0.5143], ["O", 0.5979, 0.301, 0.3633], ["O", 0.2198, 0.0839, 0.5569], ["O", 0.3382, 0.8489, 0.071], ["Zr", 0.4795, 0.9535, 0.0784], ["O", 0.6076, 0.0171, 0.9678], ["O", 0.5395, 0.0928, 0.3057], ["P", 0.7267, 0.7074, 0.7895], ["O", 0.6218, 0.4507, 0.8356], ["O", 0.3545, 0.7221, 0.4963], ["O", 0.0024, 0.5333, 0.7911], ["O", 0.271, 0.973, 0.7288], ["O", 0.9749, 0.3688, 0.1737], ["P", 0.3035, 0.6051, 0.5573], ["Zr", 0.4141, 0.5197, 0.1101], ["Zr", 0.5869, 0.9696, 0.7764], ["O", 0.2578, 0.6113, 0.1584], ["O", 0.0167, 0.9431, 0.1666], ["O", 0.483, 0.1218, 0.8013], ["O", 0.351, 0.297, 0.3854], ["O", 0.5914, 0.851, 0.3976], ["O", 0.1994, 0.7695, 0.3543], ["O", 0.3597, 0.9206, 0.4112], ["O", 0.1924, 0.8647, 0.5481], ["O", 0.5848, 0.3258, 0.6525], ["O", 0.1779, 0.4374, 0.0644], ["P", 0.6201, 0.1958, 0.2827], ["P", 0.9215, 0.4003, 0.2909], ["P", 0.1494, 0.5661, 0.0858], ["O", 0.3969, 0.341, 0.1052], ["O", 0.7381, 0.6111, 0.6982], ["O", 0.4706, 0.861, 0.9172], ["O", 0.0597, 0.774, 0.7611], ["O", 0.2273, 0.4457, 0.7939], ["O", 0.1309, 0.6296, 0.9737], ["O", 0.6409, 0.7977, 0.7491], ["P", 0.3683, 0.7769, 0.9579], ["P", 0.6539, 0.8144, 0.2874], ["O", 0.5322, 0.2729, 0.9551], ["O", 0.9904, 0.4965, 0.3579], ["P", 0.0408, 0.0279, 0.0639], ["O", 0.9616, 0.1337, 0.1118], ["Zr", 0.9217, 0.4066, 0.8621], ["O", 0.6717, 0.6505, 0.9052], ["O", 0.2906, 0.6361, 0.683], ["O", 0.3195, 0.3135, 0.6355], ["O", 0.5909, 0.5077, 0.0488], ["O", 0.8825, 0.1525, 0.5765]]}, "structure_after_r2scan": {"lattice_angstrom": [[11.224, 0.129, 0.214], [0.129, 11.249, 0.015], [0.214, 0.015, 11.901]], "sites_fractional": [["P", 0.2563, 0.8462, 0.4476], ["P", 0.1457, 0.0155, 0.6035], ["O", 0.8019, 0.317, 0.7596], ["O", 0.8605, 0.927, 0.6195], ["O", 0.7951, 0.4613, 0.9487], ["O", 0.4927, 0.9678, 0.6465], ["O", 0.9391, 0.2895, 0.3685], ["Zr", 0.6392, 0.5023, 0.3345], ["O", 0.3816, 0.5236, 0.5122], ["O", 0.7972, 0.4381, 0.2812], ["P", 0.2362, 0.3375, 0.3493], ["O", 0.0857, 0.3244, 0.6927], ["O", 0.047, 0.6056, 0.1669], ["Zr", 0.3793, 0.1367, 0.6921], ["P", 0.4898, 0.2341, 0.0837], ["P", 0.8354, 0.0206, 0.5294], ["O", 0.8468, 0.7444, 0.7969], ["O", 0.0079, 0.9862, 0.9481], ["O", 0.6747, 0.6742, 0.2975], ["O", 0.4914, 0.5186, 0.2515], ["O", 0.4567, 0.1638, 0.5343], ["P", 0.667, 0.5034, 0.9296], ["Zr", 0.5237, 0.9987, 0.4821], ["O", 0.1678, 0.5984, 0.49], ["Zr", 0.7213, 0.4267, 0.638], ["O", 0.7005, 0.0251, 0.5057], ["O", 0.0515, 0.0149, 0.6967], ["Zr", 0.6456, 0.2321, 0.8184], ["O", 0.9031, 0.995, 0.414], ["O", 0.5944, 0.2406, 0.1699], ["O", 0.1957, 0.2601, 0.2538], ["O", 0.246, 0.2157, 0.8], ["O", 0.2934, 0.7656, 0.8526], ["O", 0.7855, 0.9384, 0.8897], ["Zr", 0.108, 0.2736, 0.0959], ["O", 0.5696, 0.8383, 0.1874], ["Zr", 0.8732, 0.013, 0.2449], ["Zr", 0.135, 0.6109, 0.3199], ["O", 0.1507, 0.3399, 0.4517], ["O", 0.4308, 0.1137, 0.1025], ["O", 0.4118, 0.6468, 0.9895], ["O", 0.7698, 0.1588, 0.9428], ["Zr", 0.9443, 0.9023, 0.7865], ["Zr", 0.9991, 0.2747, 0.5314], ["O", 0.8759, 0.4015, 0.5632], ["O", 0.0396, 0.3123, 0.9512], ["O", 0.2415, 0.4678, 0.3017], ["Zr", 0.15, 0.6352, 0.8076], ["O", 0.765, 0.8719, 0.2781], ["O", 0.7813, 0.9981, 0.096], ["O", 0.1651, 0.0954, 0.0548], ["O", 0.6132, 0.4742, 0.4984], ["O", 0.697, 0.0832, 0.7422], ["P", 0.215, 0.3322, 0.7388], ["O", 0.7549, 0.1554, 0.2821], ["P", 0.7473, 0.0319, 0.979], ["Zr", 0.4666, 0.3477, 0.5198], ["O", 0.6019, 0.301, 0.3692], ["O", 0.1264, 0.1194, 0.5263], ["O", 0.3309, 0.8472, 0.0548], ["Zr", 0.4792, 0.9403, 0.0801], ["O", 0.6082, 0.0135, 0.9764], ["O", 0.5455, 0.0893, 0.3215], ["P", 0.728, 0.6943, 0.7751], ["O", 0.6159, 0.4368, 0.8311], ["O", 0.3294, 0.7441, 0.5095], ["O", 0.0014, 0.5417, 0.8014], ["O", 0.2667, 0.0085, 0.6562], ["O", 0.9837, 0.375, 0.1804], ["P", 0.2854, 0.6132, 0.5476], ["Zr", 0.4093, 0.5147, 0.1131], ["Zr", 0.5904, 0.9577, 0.7851], ["O", 0.2575, 0.635, 0.1625], ["O", 0.0237, 0.9397, 0.1572], ["O", 0.4854, 0.1171, 0.8155], ["O", 0.3622, 0.3077, 0.3847], ["O", 0.576, 0.844, 0.3966], ["O", 0.1957, 0.788, 0.3509], ["O", 0.3448, 0.9416, 0.4244], ["O", 0.1495, 0.8938, 0.5294], ["O", 0.58, 0.3083, 0.6566], ["O", 0.2018, 0.4543, 0.0709], ["P", 0.6247, 0.1927, 0.2921], ["P", 0.9289, 0.4018, 0.2968], ["P", 0.1555, 0.584, 0.0889], ["O", 0.3983, 0.3324, 0.1108], ["O", 0.7404, 0.5937, 0.69], ["O", 0.4868, 0.8483, 0.9207], ["O", 0.0691, 0.7848, 0.7703], ["O", 0.2257, 0.443, 0.807], ["O", 0.1397, 0.6466, 0.9793], ["O", 0.6379, 0.7859, 0.7363], ["P", 0.373, 0.7706, 0.949], ["P", 0.6475, 0.808, 0.2911], ["O", 0.5481, 0.2565, 0.9716], ["O", 0.9892, 0.507, 0.3539], ["P", 0.0445, 0.0326, 0.0611], ["O", 0.9661, 0.1391, 0.1181], ["Zr", 0.9384, 0.3915, 0.8449], ["O", 0.6734, 0.6401, 0.8905], ["O", 0.2677, 0.6228, 0.672], ["O", 0.3158, 0.3216, 0.6399], ["O", 0.5876, 0.5001, 0.0356], ["O", 0.8757, 0.145, 0.5635]]}, "run_times": ["r²SCAN and HSE06 on the channel's crystal in our DFT code (8 atoms): 46 s on 16 vCPUs (Intel Xeon).", "melt, quench and vibrations of the glass with PET-MAD, 6 runs (104 atoms): 822 to 900 s each on 4 vCPUs (Intel Xeon).", "r²SCAN relaxation of the glass in our DFT code, 6 runs (104 atoms): 122 to 902 s each on 16 vCPUs (AMD EPYC, Intel Xeon).", "levels of the glass in our DFT code, once with HSE06 and twice with dielectric-dependent PBE0, 6 runs (104 atoms): 188 to 591 s each on 16 vCPUs (AMD EPYC, Intel Xeon).", "melt and quench of the insulator on the channel with PET-MAD, 10 runs (230 atoms): 764 to 1,260 s each on 16 vCPUs (AMD EPYC).", "r²SCAN relaxation of the stack in our DFT code, 10 runs (230 atoms): 311 to 726 s each on 16 vCPUs (AMD EPYC, Intel Xeon)."]}